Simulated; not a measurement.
{"formula": "DyCoGa5", "space_group": "P4/mmm", "property": "orbital make-up of the electronic states", "method": {"name": "r²SCAN, with Löwdin's projections of the states", "program": "our DFT code", "known_error": "In our tests on 61 crystals, our DFT code and VASP agreed within 0.05 eV on a centre and 1 point on a share nine times in ten, but another choice of orbitals often changes a share by 10 to 60% of itself, and typically moves a centre by 0.1 eV, or by 0.3 for an early metal's d and 0.7 for a metal's p."}, "notes": ["Our DFT code projects the states on free atoms' orbitals, made orthogonal by Löwdin's method, and our own script averages over energy, so counts and shares are approximate.", "A shell's centre is the mean energy of the middle 80% of its filled states, over all its element's atoms, and its marks are the means around their 10% and 90% points. Its count includes its share of the bonds, so a formally empty shell has one too.", "Energies are from the Fermi level, and states are counted down to −12 eV, or −17 for Dy 5d, Ga 4s and Ga 4p. A shell may have gaps between its marks, so its centre is a mean and needn't be a level. Weight in a distant band can pull a mark far out, and the centre too.", "Densities of states are of both spins, and are converged to about 5%, except beside narrow peaks and in dips. Those at the Fermi level are averaged over about 0.1 eV, so beside a steep edge they take in its tail.", "The rest of the states lies in shells that aren't named, such as most elements' outer s, or in no orbital, as between the atoms. Most metals' empty p shells aren't projected on, so their neighbours' counts and shares take in part of that weight.", "The d shell of Dy is wide enough to take in part of the neighbours' states, so its weight in the filled states and at the Fermi level can be too high.", "The remaining notes are on the crystal's structure and ground state.", "Dy is calculated as trivalent, with its 4f electrons held in the core, so their moment and levels are left out. Its PAW file is pslibrary's, regenerated with an added f projector that was set by agreement with VASP."], "values": {"filled_shells": {"Dy 5d": {"electrons_per_atom": 2.6, "centre_eV": -3.05, "lower_mark_eV": -7.2, "upper_mark_eV": -0.7}, "Co 3d": {"electrons_per_atom": 8.0, "centre_eV": -1.83, "lower_mark_eV": -3.4, "upper_mark_eV": -0.8}, "Ga 4s": {"electrons_per_atom": 1.1, "centre_eV": -6.63, "lower_mark_eV": -9.8, "upper_mark_eV": -3.0}, "Ga 4p": {"electrons_per_atom": 2.0, "centre_eV": -3.71, "lower_mark_eV": -8.4, "upper_mark_eV": -1.0}}, "states_at_the_fermi_level_per_eV_per_atom": 0.25, "mean_states_per_eV_per_atom_in_ranges_from_the_fermi_level": {"−1.5 to 0 eV": 0.58, "−0.3 to 0 eV": 0.27, "0 to 0.3 eV": 0.24, "0 to 1.5 eV": 0.37}, "shares_at_the_fermi_level_percent": {"Ga 4p": 45, "Co 3d": 28, "Dy 5d": 16, "Ga 4s": 8, "the rest": 3}, "states_at_the_fermi_level_per_eV_per_atom_of_its_element": {"Dy 5d": 0.28, "Co 3d": 0.5, "Ga 4s": 0.03, "Ga 4p": 0.16}}, "structure": {"cell": {"a": 4.177, "c": 6.746}, "sites": [["Dy", "1a", 0, 0, 0], ["Co", "1b", 0, 0, 0.5], ["Ga", "1c", 0.5, 0.5, 0], ["Ga", "4i", 0, 0.5, 0.3117]], "relaxed_in": "r²SCAN", "starting_structure": "a calculated one from the Materials Project"}, "ground_state": {"method": "r²SCAN", "program": "our DFT code", "energy_above_hull_meV_per_atom": 0, "magnetic_order_without_4f_moments": "none"}, "notes_on_the_results": {"notes": ["Within 1.5 eV of the Fermi level the density of states, per eV and atom and averaged over about 0.1 eV, is highest (1.32) at −1.35 eV. It stays above half of that from −1.68 to −1.12 eV, which reaches beyond those 1.5 eV. Within 1.5 eV of the Fermi level it is lowest (0.23) at +0.15 eV."]}, "run_times": {"this_property": ["Our DFT code, r²SCAN single point with density of states (7 atoms, 486 k-points, 2,560-point k-mesh for the density of states): 35 s on 4 vCPUs (AMD EPYC)."]}}